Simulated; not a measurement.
{"formula": "La2Ni3PtGe4", "space_group": "P-4m2", "property": "plasma frequency and Fermi velocity", "method": {"name": "r²SCAN", "program": "The DFT code and BoltzTraP2 26.3.1", "known_error": "In our tests on 28 metals, its plasma frequencies missed the measured ones by 13% in the median and were mostly too high, most of all in the magnets Fe and FeSn, at 1.7 and 2.6 times the measured."}, "notes": ["BoltzTraP2 interpolated the bands from 300 irreducible k-points. The sums over the Fermi surface are at 300 K, without spin–orbit coupling. The plasma frequency is Drude's, unscreened. All electrons are taken to have one mean free path λ, which isn't calculated. Correlations that make electrons heavier are left out.", "These are the figures of the magnetic order that is given, and can change much with that order.", "The remaining notes are on the crystal's structure and ground state.", "r²SCAN can give a metal moments that are too large, or that the real one lacks, and can choose the wrong order."], "caution": "The crystal's structure or ground state is in some doubt; see the notes after the results.", "structure": {"cell": {"a": 4.205, "c": 9.949}, "sites": [["La", "2g", 0, 0.5, 0.2564], ["Ni", "1a", 0, 0, 0], ["Ni", "2g", 0, 0.5, 0.6182], ["Pt", "1b", 0.5, 0.5, 0], ["Ge", "1c", 0.5, 0.5, 0.5], ["Ge", "1d", 0, 0, 0.5], ["Ge", "2g", 0, 0.5, 0.8607]], "relaxed_in": "r²SCAN", "starting_structure": "a calculated one from the Alexandria database"}, "values": {"plasma_frequency_eV": 4.27, "rms_fermi_velocity_1e5_m_per_s": 4.89, "resistivity_times_mean_free_path_1e-16_ohm_m2": 13.9, "lowest_plasma_frequency_eV": 3.38, "highest_plasma_frequency_eV": 4.65, "resistivity_times_mean_free_path_along_best_axis_1e-16_ohm_m2": 11.7, "resistivity_times_mean_free_path_along_worst_axis_1e-16_ohm_m2": 22.4, "spin_polarisation_of_current_percent": 19}, "ground_state": {"method": "r²SCAN", "program": "dft", "energy_above_hull_meV_per_atom": 3, "magnetic_order": "ferromagnetic", "kind_of_order_is_decided_in_this_method": false}, "notes_on_the_results": {"notes": ["The plasma frequency is 4.65 eV in the ab plane and 3.38 along c, with a root mean square of 4.27.", "The resistivity times λ is 11.7 × 10⁻¹⁶ Ω m² in the ab plane and 22.4 along c, with a harmonic mean of 13.9.", "The mean plasma frequency is 3.29 eV for the majority spin and 2.72 eV for the minority spin, which add in squares. In these sums the two spins have 0.23 and 0.29 states per eV and atom, with root-mean-square velocities of 5.66 and 4.18 × 10⁵ m/s. With one relaxation time, the current's spin polarisation is 19%, in favour of the majority spin.", "The remaining notes are on the crystal's structure and ground state.", "The magnetic order is undecided, since the lowest states are too close to rank with confidence."]}, "run_times": {"this_property": ["r²SCAN single point with band energies, 5 runs (10 atoms, 864 k-points, spin-polarised): from 34 s (bands at 56 k-points) to 80 s (bands at 320 k-points) on 16 vCPUs (AMD EPYC), summing to 4.6 min.", "BoltzTraP2, band interpolation and Boltzmann transport, 3 runs (10 atoms, 13 bands): from 5 s (56 irreducible k-points) to 7 s (300 irreducible k-points) on 4 vCPUs (AMD EPYC), summing to 17 s.", "Together these used 74 vCPU-minutes."]}}